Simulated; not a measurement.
{"formula": "LuIr", "space_group": "Pm-3m", "property": "an error bar on a formation energy", "method": {"name": "BEEF-vdW's ensemble, starting from the crystal as relaxed in r²SCAN", "program": "VASP 6.6.1", "settings": {"compare": "elements"}, "run_in": "BEEF-vdW", "as_run": ["Energies in BEEF-vdW, by VASP. Each spread is one standard deviation over its ensemble of functionals, with the structures and densities held.", "The crystal was relaxed again in BEEF-vdW, without spin, as its ground state had no moments, and its volume grew by 3.4%."], "by_quantity": ["formation energy: BEEF-vdW, with its ensemble's spread"], "in_general": "The crystal, its elements and competing phases are relaxed in BEEF-vdW, which has an ensemble of variants (Wellendorff et al., 2012). All variants are GGAs with the same dispersion, so their spread misses shared errors. Of our 124 nonmagnetic compounds, 65% had a measured enthalpy within one spread. BEEF-vdW's formation enthalpies averaged 0.18 eV per atom too shallow for insulators, 0.12 for carbides, nitrides and borides, and about right for intermetallics. VASP gives the energies, their parts, forces and stresses, and ASE makes the ensemble's members from the parts. Our own scripts step the structures to their minima, take differences between phases, and work out the members' spread and shares."}, "notes": ["Energies in BEEF-vdW, by VASP. Each spread is one standard deviation over its ensemble of functionals, with the structures and densities held.", "It wasn't set against any competing phase."], "values": {"formation_energy_in_BEEF-vdW_in_eV_per_atom": -0.915, "spread_of_the_formation_energy_over_BEEF-vdW's_ensemble_in_eV_per_atom": 0.172}, "structure": {"cell": {"a": 3.335}, "sites": [["Lu", "1a", 0, 0, 0], ["Ir", "1b", 0.5, 0.5, 0.5]], "relaxed_in": "r²SCAN", "starting_structure": "a measured one from the Crystallography Open Database"}, "notes_on_the_results": {"notes": ["The crystal was relaxed again in BEEF-vdW, without spin, as its ground state had no moments, and its volume grew by 3.4%.", "Formation energy: −0.915 eV per atom, with a spread of 0.172, from hcp Lu (space group P6_3/mmc) and fcc Ir (space group Fm-3m)."], "on_the_method": {"uncertainty_of_the_calculation": {"formation energy": "0.17 eV per atom"}}}, "run_times": {"this_calculation": ["VASP, BEEF-vdW single point (2 atoms, 128 k-points, light settings): 9 s on 16 vCPUs (Intel Xeon).", "The learned potential PET-OMat, finite-difference Hessian to precondition DFT's relaxation, 2 runs (2 atoms): 8 to 11 s each on 4 vCPUs (AMD EPYC).", "VASP, BEEF-vdW relaxation, 2 runs (2 atoms, 3 steps): 49 s (1,372 k-points) and 1.8 min (2,916 k-points) on 16 vCPUs (AMD EPYC).", "VASP, BEEF-vdW single point with its error ensemble, 3 runs: from 21 s (1 atom, 19×19×19 k-mesh) to 73 s (2 atoms, 2,250 k-points) on 16 vCPUs (AMD EPYC), summing to 2.1 min.", "Together these used 79 vCPU-minutes."]}}